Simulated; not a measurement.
{"formula": "SrFe2O4", "space_group": "P2_1/c", "property": "magnetic ground state among collinear orders", "method": {"name": "r²SCAN+U (U = 2.5 eV on Fe)", "program": "dft", "known_error": "On oxides and halides with a U in our tests, it told rightly whether a magnet has a net moment or is an antiferromagnet in 158 of 184, missed measured ordered moments by 0.3 μB on average, and gave an order to 10 of 11 that really have none. Its competing phases and elements may have used one too. Put on one zero, their energies agreed within 0.13 meV per atom in nine of ten, but about one magnetic run in fifty ended in another state."}, "notes": ["The moments are spins alone, and a site's is that within a sphere whose radius is about 0.4 of its atom's shortest bond.", "A label such as Fe1 counts that element's sites, in the structure's order.", "In our tests on oxides, the gap in r²SCAN with a U missed measured ones by 0.5 eV on average, and was about as often too wide as too narrow."], "caution": "Some of these results are doubtful; see the notes after them.", "structure": {"cell": {"a": 8.098, "b": 10.903, "c": 12.066, "beta": 130.72}, "sites": [["Sr", "4e", 0.2087, 0.1546, 0.2055], ["Sr", "4e", 0.228, 0.6075, 0.2341], ["Fe", "4e", 0.1631, 0.1129, 0.9068], ["Fe", "4e", 0.2529, 0.6143, 0.931], ["Fe", "4e", 0.3432, 0.1385, 0.5671], ["Fe", "4e", 0.3923, 0.6356, 0.5923], ["O", "4e", 0.0783, 0.5296, 0.7527], ["O", "4e", 0.0957, 0.2404, 0.4512], ["O", "4e", 0.1767, 0.7165, 0.4121], ["O", "4e", 0.2482, 0.5199, 0.0585], ["O", "4e", 0.304, 0.0248, 0.0809], ["O", "4e", 0.332, 0.1153, 0.8519], ["O", "4e", 0.4568, 0.1345, 0.4763], ["O", "4e", 0.4675, 0.7232, 0.7531]], "relaxed_in": "r²SCAN+U (U = 2.5 eV on Fe)", "starting_structure": "a measured one from the Crystallography Open Database"}, "values": {"magnetic_order": "antiferromagnetic", "kind_of_order_is_decided_in_this_method": true, "net_moment_μB_per_formula_unit": 0.0, "site_moments_μB": {"Fe1": [3.67, -3.67], "Fe2": [3.68, -3.68], "Fe3": [3.65, -3.65], "Fe4": [3.69, -3.69]}, "list_of_orders": [{"order": "the ground state's order (spins opposed in all of the Fe2–Fe3 pairs at 3.04 Å, all of the Fe1–Fe3 pairs at 3.09 Å, all of the Fe2–Fe4 pairs at 3.10 Å, all of the Fe3–Fe4 pairs at 3.16 Å, all of the Fe2–Fe3 pairs at 3.27 Å and all of the Fe1–Fe4 pairs at 3.60 Å)", "energy_meV_per_magnetic_atom": -293}, {"order": "spins opposed in all of the Fe2–Fe3 pairs at 3.04 Å, none of the Fe1–Fe3 pairs at 3.09 Å, none of the Fe2–Fe4 pairs at 3.10 Å, all of the Fe3–Fe4 pairs at 3.16 Å, all of the Fe2–Fe3 pairs at 3.27 Å and all of the Fe1–Fe4 pairs at 3.60 Å", "energy_meV_per_magnetic_atom": -233}, {"order": "spins opposed in none of the Fe2–Fe3 pairs at 3.04 Å, all of the Fe1–Fe3 pairs at 3.09 Å, all of the Fe2–Fe4 pairs at 3.10 Å, all of the Fe3–Fe4 pairs at 3.16 Å, all of the Fe2–Fe3 pairs at 3.27 Å and all of the Fe1–Fe4 pairs at 3.60 Å", "energy_meV_per_magnetic_atom": -225}, {"order": "parallel spins", "energy_meV_per_magnetic_atom": 0}]}, "ground_state": {"method": "r²SCAN+U", "program": "dft", "energy_above_hull_meV_per_atom": 2}, "notes_on_the_results": {"notes": ["By their coarse meshes of k-points, the list's energies can be several meV off.", "Spins are opposed in all of the Fe2–Fe3 pairs at 3.04 Å and in all of the Fe1–Fe3 pairs at 3.09 Å. The pairs that O bridges at over 140° are Fe–O–Fe at 3.60 Å (148°), all opposed.", "This is the lowest state found from 82 collinear starts. The list's distances and energies, per Fe, are from rougher runs with fewer k-points, on one structure close to the final one. With the two compared states relaxed and with the full k-points, this state lies 272 meV per Fe below parallel spins. The list leaves out further states, from −224 up."]}}